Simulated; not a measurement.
{"formula": "SrPtGe2Si", "space_group": "I4mm", "property": "relaxed structure and formation energy", "method": {"name": "r²SCAN", "program": "dft", "known_error": "On alloys and other crystals with few anions or none in our tests, it missed measured formation enthalpies by 0.05 eV per atom and volumes by 1.5% on average. Its competing phases and elements may have used any of our builds. Put on one zero, their energies agreed within 0.13 meV per atom in nine of ten, but about one magnetic run in fifty ended in another state."}, "notes": ["A learned potential took the relaxation's first steps, and DFT finished it. No distortion of lower symmetry was looked for, except any that an order of spins or orbitals brings, so the crystal may be unstable against one.", "The values with spin–orbit coupling rest on a further run, with no atom moved. All the others leave it out.", "The hull is built from a list of measured and predicted phases of these elements, in the same method. Most of those were relaxed by a learned potential and then loosely by DFT, which in a few left the potential's cell as it was.", "In our tests the cohesive energies of 22 transition metals missed by 0.4 eV per atom on average, and a compound carries its elements' errors in proportion.", "The states at the Fermi level are averaged over about 0.1 eV.", "The formation energy is relative to fcc Sr (ferromagnetic in r²SCAN, unlike the real metal; the moments lower that metal by about 8 meV per Sr atom), fcc Pt, diamond Ge and diamond Si.", "Our list of phases has no other structure of this formula, so none was compared."], "structure": {"cell": {"a": 4.457, "c": 9.975}, "sites": [["Sr", "2a", 0, 0, 0], ["Pt", "2a", 0, 0, 0.3632], ["Ge", "4b", 0, 0.5, 0.2435], ["Si", "2a", 0, 0, 0.6008]], "relaxed_in": "r²SCAN", "before_relaxation": {"source": "a calculated one from the Open Quantum Materials Database", "space_group": "I4mm", "cell": {"a": 4.485, "c": 10.07}, "sites": [["Sr", "2a", 0, 0, 0], ["Pt", "2a", 0, 0, 0.3639], ["Ge", "4b", 0, 0.5, 0.243], ["Si", "2a", 0, 0, 0.6004]]}}, "values": {"formation_energy_eV_per_atom": -0.659, "energy_above_hull_meV_per_atom": 32, "cohesive_energy_eV_per_atom": 4.64, "band_gap_eV": 0.0, "states_at_fermi_level_per_eV_per_atom": 0.31, "unenhanced_sommerfeld_coefficient_mJ_per_K2_per_mol_of_atoms": 0.73, "density_g_per_cm3": 7.64, "volume_Å3_per_atom": 19.82, "magnetic_order": "none", "formation_energy_with_spin_orbit_eV_per_atom": -0.653, "band_gap_with_spin_orbit_eV": 0.0, "states_at_fermi_level_with_spin_orbit_per_eV_per_atom": 0.3, "dimensions_of_bonding": 3, "is_polar": true, "nearest_neighbours_Å": {"Pt–Si": 2.37, "Pt–Ge": 2.53, "Sr–Ge": 3.3}, "neighbours": {"Sr": "8 Ge (4 at 3.30 and 4 at 3.39 Å), 4 Si at 3.31 Å and 4 Pt at 3.43 Å", "Pt": "1 Si at 2.37 Å, 4 Ge at 2.53 Å and 4 Sr at 3.43 Å", "Ge": "2 Pt at 2.53 Å, 2 Si at 2.64 Å, 4 Ge at 3.15 Å and 4 Sr (2 at 3.30 and 2 at 3.39 Å)", "Si": "1 Pt at 2.37 Å, 4 Ge at 2.64 Å and 4 Sr at 3.31 Å"}, "lowest_mixture_of_other_formulas": [{"formula": "SrPtGeSi", "space_group": "Cmcm", "share_of_atoms": 0.8, "formation_energy_eV_per_atom": -0.864, "structure_is_by_analogy": true}, {"formula": "Ge", "share_of_atoms": 0.2}], "energy_above_that_mixture_meV_per_atom": 32}, "notes_on_the_results": {"notes": ["No moments survive from a start with parallel spins."]}, "run_times": {"relaxation_and_ground_state": ["The learned potential PET-MAD, first guess at the structure, which DFT may not use (5 atoms): 15 s on 4 vCPUs (AMD EPYC).", "r²SCAN single point, 4 runs (5 atoms): from 10 s (5×5×5 k-mesh, spin-polarised) to 15 s (400 k-points, spin-polarised, light settings) on 4 vCPUs (AMD EPYC), summing to 50 s.", "r²SCAN relaxation (5 atoms, 400 k-points, 4 steps): 16 s on 4 vCPUs (AMD EPYC).", "r²SCAN single point with band energies (5 atoms, 512 k-points, bands at 199 k-points): 25 s on 4 vCPUs (AMD EPYC).", "r²SCAN single point with density of states (5 atoms, 243 k-points, 1,944-point k-mesh for the density of states): 20 s on 4 vCPUs (AMD EPYC).", "r²SCAN+SOC single point with density of states (5 atoms, 243 k-points, 1,944-point k-mesh for the density of states): 16 s on 16 vCPUs (AMD EPYC).", "Together these used 13 vCPU-minutes."]}}